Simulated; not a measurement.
{"formula": "LaSn2", "space_group": "Cmmm", "property": "optical response and colour of a metal", "method": {"name": "r²SCAN", "program": "dft", "known_error": "In our tests on 21 metals, its reflectance near 633 nm missed the measured one by 4 percentage points in the median, but by 19 to 28 in copper, TiN and AuAl₂, and in an earlier test by 38 in VN."}, "notes": ["The spectrum is that of independent particles, without local fields or spin–orbit coupling. The free electrons' damping isn't calculated, but taken as 0.1 eV. The transitions between bands are smeared by 0.1 eV, and their lifetimes, which would smooth peaks and dips, are left out.", "A reflectance is a flat surface's at normal incidence, and the colour is that of its mirror reflection in daylight. They and ε are means over polarisations. The film is free-standing and has that mean ε, and the sunlight is AM1.5G. The sphere is far smaller than the wavelength, and a value for a range is a mean over photon energy.", "r²SCAN misplaces the f levels of La, so the transitions from or to them are unreliable.", "The lowest plasmon is taken as the first energy at which ε₁ rises through zero with an ε₂ under 2, or under 5 if that zero is sharp. The strongest peak of energy loss can lie far higher. Over 8 eV ε₁ often grazes zero, so the plasmon can be many eV wide, and another zero could have counted. Its energy hasn't been tested against measurement."], "structure": {"cell": {"a": 4.518, "b": 16.926, "c": 4.662}, "sites": [["La", "4i", 0, 0.3576, 0], ["Sn", "2a", 0, 0, 0], ["Sn", "2c", 0.5, 0, 0.5], ["Sn", "4j", 0, 0.1921, 0.5]], "relaxed_in": "r²SCAN", "starting_structure": "a calculated one from the Materials Project"}, "values": {"unscreened_plasma_energy_of_free_electrons_eV": 4.14, "least_unscreened_plasma_energy_over_polarisations_eV": 3.34, "polarisation_of_plasmon_and_onset": "along a", "lowest_plasmon_eV": 13.23, "interband_onset_eV": null, "reflectance_percent": {"450 nm": 53, "550 nm": 52, "633 nm": 56, "650 nm": 56}, "permittivity_at_633_nm": {"ε1": -3.4, "ε2": 17}, "interband_ε2": {"0.5 eV": 67, "0.75 eV": 51, "1 eV": 35, "1.25 eV": 27, "1.5 eV": 24, "2 eV": 16, "3 eV": 12, "5 eV": 8.8}, "plasmonic_quality_−ε1/ε2_at_633_nm": 0.2, "colour_CIELAB": {"L*": 78, "a*": 2, "b*": 0, "C*": 2}, "sunlight_absorbed_by_an_opaque_piece_percent": 40, "daylight_through_a_10_nm_film_percent": 28, "width_of_hyperbolic_range_eV": 0.0, "absorption_of_a_small_sphere_in_water_um2_per_um3": {"400 to 700 nm": 18, "700 to 1350 nm": 5.5}, "mean_interband_ε2_from_800_to_2500_nm": 38}, "ground_state": {"method": "r²SCAN", "program": "dft", "energy_above_hull_meV_per_atom": 15, "magnetic_order": "none"}, "notes_on_the_results": {"notes": ["The free electrons' plasma energy is 4.14 eV (4.7 along a, 3.3 along b and 4.2 along c). The plasmon is given for light polarised along a, where the crystal conducts best. With the transitions between bands, the lowest plasmon lies at 13.23 eV, where that polarisation's ε₁ rises through zero and ε₂, with the free electrons' part, is 0.25.", "For light polarised along a, the ε₂ of the transitions between bands is already over 1 at 0.3 eV, the lowest energy that is looked at, so no onset is given. A clear window, in which it stays under 1 just above the plasmon, is looked for only where the plasmon lies under 5 eV.", "At 633 nm, by axis, ε is −6.7 + 17i along a, 0.53 + 19i along b and −3.9 + 14i along c. Depending on the polarisation, it reflects 60% along a, 52% along b and 54% along c, a contrast of 8 points.", "The absorption of a small sphere of it in water has no strong, clear peak between 0.5 and 5 eV, but rises to 60 μm² per μm³ by 5 eV. The sphere's plasmon needs ε₁ near −3.5 and a small ε₂.", "From 1.85 eV to 2.48 eV, ε₁ is negative for one polarisation and positive for another, and that is the widest of several such stretches. But to count as hyperbolic it has to be larger in size than ε₂ in both, and no such range is 0.05 eV wide. Within that stretch it comes nearest at 2.36 eV, where ε is −3.7 + 14i along a, −0.75 + 19i along b and 0.65 + 14i along c."]}, "run_times": {"this_property": ["r²SCAN single point with independent-particle optics (6 atoms, 336 k-points, 73 empty bands): 12 min on 4 vCPUs (AMD EPYC)."]}}